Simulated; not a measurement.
{"formula": "BiZn2VO6", "space_group": "P-1", "property": "point defect", "of": {"defect": "Li on Zn's site", "site": ["Zn", "2i", 0.2792, 0.3876, 0.6719]}, "method": {"name": "DD-RSH-CAM supercell at one k-point, with the atoms held where r²SCAN left them after a search in PBEsol, and corrected for its size", "program": "VASP 6.6.1, with our DFT code for the band gap and the permittivities, and pydefect 0.10.1 for the correction", "known_error": "Four deep acceptors' levels were 0.4 to 1.2 eV deeper than measured."}, "notes": ["This Li has no valence electron left to give once the defect's charge is −1, so at +1 the further holes are on the host's atoms. Only the nearest neighbours are listed, so longer bonds may be left out."], "caution": "Some of these results are doubtful; see the notes after them.", "values": {"host_band_gap_eV": 5.18, "stable_charges": [1, 0, -1], "transition_levels": [{"charges": "+1/0", "above_valence_band_eV": 1.11, "below_conduction_band_eV": 4.06}, {"charges": "0/-1", "above_valence_band_eV": 1.79, "below_conduction_band_eV": 3.39}]}, "structure": {"cell": {"a": 5.725, "b": 6.863, "c": 6.897, "alpha": 80.32, "beta": 79.11, "gamma": 80.56}, "sites": [["Bi", "2i", 0.2157, 0.2963, 0.2147], ["Zn", "2i", 0.2762, 0.9082, 0.5885], ["Zn", "2i", 0.2792, 0.3876, 0.6719], ["V", "2i", 0.2284, 0.8052, 0.1148], ["O", "2i", 0.009, 0.3131, 0.8941], ["O", "2i", 0.135, 0.6605, 0.6209], ["O", "2i", 0.1393, 0.9848, 0.279], ["O", "2i", 0.3373, 0.9058, 0.8823], ["O", "2i", 0.3581, 0.1904, 0.494], ["O", "2i", 0.4448, 0.6222, 0.1944]], "relaxed_in": "r²SCAN", "starting_structure": "a calculated one from the Materials Project"}, "ground_state": {"method": "r²SCAN", "program": "our DFT code", "energy_above_hull_meV_per_atom": 3, "magnetic_order": "none"}, "notes_on_the_results": {"notes": ["Charges from +3 to −1 were calculated, in a supercell of 80 atoms whose images lie 10.5 Å apart. There, at one mean-value k-point, away from Γ, VASP relaxed 16 defect structures with PBEsol, and then, with r²SCAN, the best at each charge that the defect held. A relaxation stops, often at its first step in the second functional, once it is predicted to gain under 4 meV more in the first or 8 meV in the second, and that gain is counted. One that runs out of steps may have up to 50 meV left. The size correction (after Kumagai and Oba) uses a static permittivity of 12.7 to 18.4 by axis. Of two sites it is on the one that is lowest at a charge of −1, by 0.05 eV in PBEsol. Its other charges were started only there, and on another site its levels may differ.", "VASP then ran DD-RSH-CAM on three of the defect's structures and on the perfect cell, with the atoms held. Those are the states that were stable in r²SCAN or might become so, and the hybrid hasn't tested any other charge. The valence-band top is the perfect cell's highest level, moved by r²SCAN's step from its k-point to the true top, and the gap of 5.2 eV is DD-RSH-CAM's by our DFT code. These values leave out spin–orbit coupling, which narrows the ground state's gap by 0.03 eV. DD-RSH-CAM's share of exact exchange falls from 100% at short range to 22% at long range, which is the inverse of the crystal's electronic permittivity, and is half way between at 0.4 Å. Where a band edge is made of d levels whose shell isn't full, DD-RSH-CAM's gap can be far too wide: by 1 to 3 eV in the monoxides from MnO to NiO (Liu et al., 2020, J. Phys.: Condens. Matter 32, 015502). In our tests it is 0.7 eV too wide in TiO₂, whose shell is empty, and in LiCoO₂, whose cobalt has no moment, it is 6.5 eV where HSE06 gives 4.2.", "As the Fermi level rises through the gap, the defect's charge goes from +1 to 0, then −1. (+1/0) lies 1.11 eV above the valence-band top and 4.06 eV below the conduction-band bottom. (0/−1) lies 1.79 eV above the valence-band top and 3.39 eV below the conduction-band bottom.", "Counting from the valence-band top, the study from r²SCAN's energies, in HSE06's gap of 4.0 eV, has (+1/0) unsettled at 0.20 eV; (0/−1) at 0.97 eV. That puts (0/−1) 3.07 eV below HSE06's conduction-band bottom. That study's energy at a charge of 0 isn't plain r²SCAN's, whose self-interaction tends to spread a carrier. The trapped hole's energy is taken from its orbital, as calculated in the same structure without that carrier.", "At a charge of −1, it has 4 O at 1.93 to 2.03 Å, where Zn had 4 O at 1.92 to 2.03 Å. At a charge of 0, with one unpaired electron and 86% of the atoms' spin on one O, it has 4 O at 1.90 to 2.06 Å, where Zn had 4 O at 1.92 to 2.03 Å. At a charge of +1, it has 4 O at 1.84 to 2.01 Å, where Zn had 4 O at 1.92 to 2.03 Å, and lies 0.5 Å off the site, and one O atom has moved 1.1 Å off its site, and two O have formed a bond of 1.48 Å.", "At a charge of +1, DD-RSH-CAM leaves a force of 1.3 eV/Å, net of any in the perfect cell, on an atom, so that state might gain up to some tenths of an eV by relaxing. With self-interaction taken out, the study in r²SCAN traps a hole 0.97 eV from the valence-band top, at a charge of 0. Methods can differ by half an eV or more on such a carrier, even on one structure.", "In the study in r²SCAN, the last hole at a charge of +1 is bound hardly more deeply, if at all, than one that traps itself in the perfect crystal, which gains 0.45 eV with its self-interaction avoided. So it may belong or pass to the host, and that charge may not be stable.", "The remaining notes are on the crystal's structure and ground state.", "Without spin–orbit coupling, a wide gap in r²SCAN of an oxide of Bi is typically within about 10% of the measured edge of absorption."]}, "run_times": {"this_property": ["Our DFT code, r²SCAN DFPT permittivity and Born charges with their ground state (20 atoms, 36 k-points, further k-points of its own for the field's response): 16 s on 16 vCPUs (AMD EPYC).", "Our DFT code, RPA@r²SCAN dielectric matrix at one q-point with its ground state (20 atoms, 2 k-points, 1,084 empty bands, 150 eV screening cutoff): 25 s on 16 vCPUs (AMD EPYC).", "Our DFT code, DD-RSH-CAM single point (20 atoms, 30 k-points): 1.8 min on 16 vCPUs (AMD EPYC).", "Our DFT code, DD-RSH-CAM's screened stand-in single point with band energies (20 atoms, 30 k-points, bands at 5 k-points): 2.1 min on 16 vCPUs (AMD EPYC).", "Our DFT code, r²SCAN single point (20 atoms, 36 k-points): 10 s on 4 vCPUs (Intel Xeon Platinum 8488C).", "Our DFT code, HSE06 single point with band energies (20 atoms, 30 k-points, bands at 5 k-points): 3.4 min on 16 vCPUs (Intel Xeon).", "Our DFT code, r²SCAN single point with band energies (20 atoms, 80 k-points, bands at 4 k-points): 7 s on 16 vCPUs (Intel Xeon).", "Our DFT code, r²SCAN DFPT Γ-point phonons, permittivity and Born charges with their ground state (20 atoms, 36 k-points, further k-points of its own for the field's response): 37 s on 16 vCPUs (AMD EPYC).", "pydefect, finite-size charge corrections, 23 runs: 2 to 4 s each on 4 vCPUs, summing to 58 s.", "Its runs, timed or not, include those on the perfect crystal, and the semilocal search for the defect's structures."]}}